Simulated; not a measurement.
{"material": "amorphous Zr₇₆Si₁₃Al₁₁ oxide", "family": "amorphous high-κ oxides", "design": {"base": "Zr", "second": "Si", "second_percent": 13, "third": "Al", "third_percent": 11, "fourth": null, "fourth_percent": 0, "nitrogen": 0}, "nominal_atomic_percent": {"Al": 3.74, "O": 66.04, "Si": 4.41, "Zr": 25.81}, "method": "One cell of this glass, which learned potentials quenched from the melt and DFT then relaxed. One cell's values scatter about the glass's. Springs kept the hot anions from pairing. So fast a quench leaves more disorder than a real glass has, and the composition may really crystallise or unmix. VASP then calculated the cells in r²SCAN+rVV10 at one k-point, without spin. A cell counts as relaxed if no force is over 0.15 eV/Å. A learned potential proposes how the ions follow a strain or a field, and directions in which it slides are pinned. That can leave one cell's modulus a fifth too high. The moduli are Voigt's averages, an upper bound. Neighbours are counted within 1.32 times the cation's usual distance to its three nearest anions, and their means are over the cations. The mean bond length averages each kind of bond's median. The formation energy is from the elements' crystals and molecules, whose runs had their own cutoff and k-meshes, with no correction. The electrons' responses are plain r²SCAN's. The spectrum is of independent electrons on a finer mesh, with the empty bands raised by HSE06's shift. Tauc's line is fitted where α is 30,000 to 200,000 per cm, and no gap is given where it ends well below the cells' lowest transitions. The index is at 633 nm, from ε∞ in a finite field, with that spectrum's dispersion.", "check_against_measurements": {"summary": "Against measurements on dense films and bulk glasses of oxides and oxynitrides, this method's mean error, and its root-mean-square error in a change, were: density 1% low and 5% (45 cases); Young's modulus 18% low and 21% (29 cases); index 1% high and 3% (34 cases); dielectric constant κ 3% low and 37% (76 cases); Tauc gap 13% low and 23% (31 cases, and 1 with no value). Over amorphous materials of all sorts, they were 1% high and 2% for 50 bond lengths, and 1% high and 13% for 53 coordination numbers. No formation energy or thermal conductivity was compared.", "properties": {"density": {"bar": "met", "least_change_taken_as_resolved": "12%"}, "Young's modulus": {"bar": "missed, with an error in a change of 21% (23% among films), against a bar of 11% and 64% for predicting no change", "least_change_taken_as_resolved": "26%"}, "refractive index": {"bar": "missed, with an error in a change of 4.1% among films, against a bar of 3.5% and 19% for predicting no change", "least_change_taken_as_resolved": "7%"}, "dielectric constant κ": {"bar": "missed, with an error in a change of 37% (45% among films), against a bar of 15% and 90% for predicting no change", "least_change_taken_as_resolved": "57%"}, "Tauc gap": {"bar": "missed, with an error in a change of 23%, against a bar of 9% and 39% for predicting no change", "least_change_taken_as_resolved": "26%"}, "mean bond length": {"bar": "missed, with an error in a change of 2.7% among films, against a bar of 2% and 22% for predicting no change", "least_change_taken_as_resolved": "4%"}, "mean coordination number": {"bar": "missed, with an error in a change of 13% (15% among films), against a bar of 10% and 69% for predicting no change", "least_change_taken_as_resolved": "17%"}}}, "known_limit": "In the comparison with measurements, five of nine films with much La or Zr had a calculated κ of 1.6 to 1.8 times the measured one, though two of LaLuO₃ had a third too little. So a rise in κ that comes from adding either may not be real.", "atoms_in_the_cell": {"Al": 4, "O": 68, "Si": 5, "Zr": 26}, "density_g_per_cm3": 4.941, "youngs_modulus_gpa": 149.04, "mean_coordination": 6.0, "mean_bond_length_angstrom": 2.064, "formation_energy_ev_per_atom": -3.51, "bulk_modulus_gpa": 134.213, "shear_modulus_gpa": 56.672, "failures": [], "structure_from_the_learned_potential": {"cubic_cell_side_angstrom": 10.767, "positions_angstrom": {"Al": [[8.848, 8.697, 4.533], [4.165, 1.922, 0.527], [1.835, 7.757, 0.16], [0.939, 2.936, 0.87]], "O": [[3.779, 0.399, 1.501], [5.688, 2.618, 10.766], [4.12, 5.512, 0.787], [7.847, 3.997, 4.247], [4.118, 8.783, 7.828], [3.99, 2.969, 1.946], [2.342, 2.068, 0.107], [0.329, 1.277, 6.112], [2.556, 6.434, 9.814], [10.065, 3.642, 0.305], [2.077, 7.129, 1.851], [1.481, 0.098, 2.716], [8.087, 1.925, 1.447], [3.548, 8.923, 3.012], [3.974, 0.802, 9.601], [8.997, 10.303, 10.574], [2.716, 1.959, 4.325], [9.594, 10.692, 8.063], [8.927, 7.745, 8.664], [0.468, 2.871, 2.557], [6.615, 8.172, 8.287], [1.097, 0.148, 9.263], [2.105, 7.258, 4.433], [0.333, 5.111, 8.878], [0.102, 1.245, 0.653], [5.958, 10.132, 2.759], [8.43, 8.321, 1.282], [8.903, 3.221, 6.664], [5.18, 6.214, 8.2], [10.246, 7.955, 3.544], [5.429, 7.383, 1.802], [6.683, 0.154, 7.734], [2.744, 4.872, 3.752], [2.977, 9.117, 0.134], [7.338, 9.118, 5.631], [4.797, 7.146, 4.849], [10.182, 5.258, 3.061], [0.34, 5.726, 6.369], [9.385, 2.039, 4.125], [0.589, 9.026, 1.026], [3.499, 3.949, 9.442], [5.189, 4.315, 5.695], [5.316, 5.13, 3.218], [4.632, 10.093, 5.468], [9.79, 9.175, 6.045], [2.008, 9.881, 4.911], [2.656, 0.505, 7.279], [10.03, 6.367, 0.348], [6.574, 5.736, 10.529], [7.996, 4.782, 1.633], [7.84, 7.13, 3.918], [6.307, 10.192, 0.242], [0.611, 3.602, 5.033], [8.672, 4.874, 9.41], [6.431, 4.082, 8.388], [4.975, 7.766, 10.222], [4.894, 2.174, 7.478], [2.332, 3.482, 7.217], [7.533, 5.969, 6.486], [1.66, 4.521, 0.585], [8.378, 10.173, 3.526], [0.744, 8.014, 9.494], [0.377, 2.509, 8.689], [3.041, 6.203, 6.964], [5.193, 1.486, 4.039], [1.6, 8.473, 6.993], [8.102, 2.17, 9.336], [7.307, 1.658, 5.613]], "Si": [[8.396, 2.789, 5.172], [10.105, 5.028, 10.167], [5.095, 7.772, 8.587], [2.922, 5.006, 10.534], [5.369, 6.49, 0.447]], "Zr": [[3.294, 8.363, 5.78], [9.732, 8.415, 10.417], [4.284, 3.366, 3.761], [7.372, 6.08, 8.383], [0.25, 3.705, 7.012], [6.55, 10.697, 4.588], [0.772, 1.626, 4.178], [9.883, 1.198, 9.697], [8.855, 6.587, 2.26], [4.259, 4.464, 7.439], [3.774, 6.573, 3.076], [8.184, 9.348, 7.456], [1.812, 0.016, 0.507], [2.394, 2.002, 8.699], [4.793, 9.345, 1.14], [9.201, 3.35, 2.483], [7.79, 10.518, 1.499], [6.45, 5.827, 4.798], [7.272, 3.601, 10.679], [6.974, 2.281, 7.648], [3.586, 0.185, 3.716], [1.295, 8.739, 3.071], [0.655, 10.322, 7.058], [0.909, 5.482, 4.383], [1.382, 6.708, 7.952], [4.592, 0.151, 7.787]]}}, "structure_relaxed_by_dft": {"cubic_cell_side_angstrom": 10.761, "positions_angstrom": {"Al": [[8.832, 8.69, 4.53], [4.171, 1.917, 0.522], [1.827, 7.757, 0.155], [0.936, 2.935, 0.868]], "O": [[3.779, 0.405, 1.504], [5.682, 2.62, 10.749], [4.114, 5.517, 0.803], [7.842, 4.007, 4.246], [4.118, 8.774, 7.825], [3.993, 2.967, 1.936], [2.342, 2.074, 0.111], [0.326, 1.265, 6.109], [2.56, 6.435, 9.811], [10.057, 3.64, 0.301], [2.064, 7.123, 1.842], [1.475, 0.095, 2.707], [8.087, 1.92, 1.445], [3.537, 8.906, 3.012], [3.964, 0.784, 9.616], [8.997, 10.308, 10.581], [2.719, 1.955, 4.324], [9.595, 10.661, 8.072], [8.929, 7.724, 8.654], [0.466, 2.862, 2.553], [6.614, 8.177, 8.304], [1.098, 0.144, 9.255], [2.098, 7.255, 4.424], [0.344, 5.106, 8.876], [0.108, 1.249, 0.644], [5.925, 10.125, 2.781], [8.419, 8.324, 1.278], [8.908, 3.22, 6.665], [5.19, 6.211, 8.198], [10.228, 7.969, 3.536], [5.436, 7.381, 1.819], [6.674, 0.155, 7.708], [2.75, 4.873, 3.748], [2.972, 9.11, 0.14], [7.321, 9.099, 5.625], [4.79, 7.132, 4.848], [10.172, 5.253, 3.065], [0.356, 5.722, 6.367], [9.378, 2.04, 4.128], [0.583, 9.021, 1.012], [3.496, 3.947, 9.442], [5.197, 4.298, 5.693], [5.32, 5.124, 3.212], [4.628, 10.085, 5.473], [9.78, 9.164, 6.038], [2.002, 9.877, 4.908], [2.655, 0.504, 7.282], [10.033, 6.371, 0.347], [6.573, 5.73, 10.525], [7.991, 4.78, 1.63], [7.829, 7.137, 3.908], [6.299, 10.19, 0.247], [0.605, 3.595, 5.03], [8.671, 4.874, 9.403], [6.429, 4.082, 8.385], [4.97, 7.76, 10.23], [4.868, 2.172, 7.503], [2.335, 3.49, 7.212], [7.543, 5.973, 6.474], [1.646, 4.522, 0.581], [8.363, 10.172, 3.531], [0.743, 8.009, 9.48], [0.391, 2.513, 8.688], [3.052, 6.198, 6.952], [5.191, 1.491, 4.046], [1.608, 8.463, 6.984], [8.107, 2.172, 9.318], [7.289, 1.676, 5.614]], "Si": [[8.391, 2.795, 5.173], [10.106, 5.029, 10.16], [5.092, 7.767, 8.594], [2.921, 5.006, 10.536], [5.376, 6.487, 0.462]], "Zr": [[3.298, 8.351, 5.765], [9.727, 8.418, 10.404], [4.283, 3.358, 3.755], [7.385, 6.089, 8.372], [0.252, 3.704, 7.012], [6.542, 10.698, 4.599], [0.775, 1.619, 4.172], [9.882, 1.198, 9.684], [8.85, 6.584, 2.254], [4.264, 4.468, 7.435], [3.767, 6.57, 3.066], [8.177, 9.34, 7.446], [1.815, 0.023, 0.491], [2.41, 2.012, 8.694], [4.784, 9.34, 1.147], [9.191, 3.345, 2.484], [7.794, 10.507, 1.502], [6.446, 5.824, 4.788], [7.275, 3.604, 10.667], [6.962, 2.284, 7.65], [3.591, 0.175, 3.713], [1.285, 8.737, 3.058], [0.667, 10.309, 7.057], [0.913, 5.476, 4.379], [1.388, 6.707, 7.946], [4.583, 0.144, 7.782]]}}, "run_times": ["melt and quench on the learned potential PET-MAD-S 1.6 (with VASP's single points, to correct its pressure), 6 runs (98 to 103 atoms): 6,033 to 8,290 s each on 4 vCPUs (AMD EPYC).", "r²SCAN+rVV10 relaxation in VASP, 6 runs (98 to 103 atoms): 272 to 501 s each on 16 vCPUs (AMD EPYC, Intel Xeon).", "r²SCAN response to a field in VASP, 4 runs (100 to 103 atoms): 1,033 to 2,156 s each on 16 vCPUs (AMD EPYC, Intel Xeon).", "r²SCAN+rVV10 force constants in VASP, 4 runs (100 to 103 atoms): 447 to 573 s each on 16 vCPUs (AMD EPYC, Intel Xeon).", "r²SCAN+rVV10 elastic constants in VASP, 6 runs (98 to 103 atoms): 648 to 1,233 s each on 16 vCPUs (AMD EPYC).", "HSE06 levels in VASP, 4 runs (100 to 103 atoms): 281 to 313 s each on 16 vCPUs (AMD EPYC).", "r²SCAN optical spectrum in VASP, 4 runs (100 to 103 atoms): 569 to 987 s each on 16 vCPUs (AMD EPYC, Intel Xeon)."]}